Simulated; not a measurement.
{"formula": "CuMg30MnO32", "space_group": "P4/mmm", "property": "orbital make-up of the electronic states", "method": {"name": "r²SCAN+U (U = 1.7 eV on Mn), with Löwdin's projections of the states", "program": "our DFT code", "known_error": "In our tests on eleven compounds of Cr to Ni, VASP's U, which acts on other orbitals than our DFT code's, gave the d states 1 to 9 points more of the valence edge, in one made the lowest empty state another band's, and moved the d states' centre up by up to 0.4 eV and the anion's p down by up to 0.6 in the five where those were compared, while another choice of orbitals often changes a share by 10 to 60% of itself."}, "notes": ["Our DFT code projects the states on free atoms' orbitals, made orthogonal by Löwdin's method, and our own script averages over energy, so counts and shares are approximate.", "A shell's centre is the mean energy of the middle 80% of its filled states, over all its element's atoms, and its marks are the means around their 10% and 90% points. Its count includes its share of the bonds, so a formally empty shell has one too.", "What a shell has below the lowest energy that is counted, as in the 2s bands of N, O and F, is left out, so its count can be short.", "Energies are from the valence-band top, and states are counted down to −12 eV. A shell may have gaps between its marks, so its centre is a mean and needn't be a level. Weight in a distant band can pull a mark far out, and the centre too.", "The U lowers the filled states of the shell that it acts on and raises the empty ones, so these figures depend on its size.", "The shares of the highest filled and the lowest empty state are means over any states that are degenerate with them. Those within 0.3 eV can differ, since a flatter band nearby can outweigh that state.", "The rest of the states lies in shells that aren't named, such as most elements' outer s, or in no orbital, as between the atoms. Most metals' empty p shells aren't projected on, so their neighbours' counts and shares take in part of that weight.", "The remaining notes are on the crystal's structure and ground state.", "r²SCAN binds monovalent Cu in oxides too weakly against divalent Cu and the metal, by about 0.1 eV for each Cu atom in our test against measurement. So it makes Cu₂O unstable against CuO and Cu, though the real one is stable.", "r²SCAN+U can choose the wrong magnetic order, or give one to a crystal that really has none."], "caution": "The crystal's structure or ground state is in some doubt; see the notes after the results.", "values": {"filled_shells": {"Cu 3d": {"electrons_per_atom": 9.3, "centre_eV": -2.67, "lower_mark_eV": -5.2, "upper_mark_eV": -0.8}, "Mn 3d": {"electrons_per_atom": 5.2, "centre_eV": -2.55, "lower_mark_eV": -5.4, "upper_mark_eV": -0.1}, "O 2p": {"electrons_per_atom": 5.5, "centre_eV": -3.65, "lower_mark_eV": -5.6, "upper_mark_eV": -2.3}}, "shares_within_0.3_eV_of_the_valence_band_top_percent": {"O 2p": 40, "Mn 3d": 35, "Cu 3d": 21, "the rest": 4}, "shares_within_0.3_eV_of_the_conduction_band_bottom_percent": {"Cu 3d": 62, "O 2p": 32, "Mn 3d": 2, "the rest": 4}, "shares_of_the_highest_filled_state_percent": {"Mn 3d": 53, "O 2p": 43, "the rest": 3}, "shares_of_the_lowest_empty_state_percent": {"Cu 3d": 65, "O 2p": 30, "the rest": 5}, "other_spins_edge_below_the_valence_band_top_eV": 0.66, "other_spins_edge_above_the_conduction_band_bottom_eV": 3.15, "top_and_bottom_have_opposite_spins": false}, "structure": {"cell": {"a": 8.406, "c": 8.476}, "sites": [["Cu", "1a", 0, 0, 0], ["Mg", "1b", 0, 0, 0.5], ["Mg", "1d", 0.5, 0.5, 0.5], ["Mg", "2e", 0, 0.5, 0.5], ["Mg", "2f", 0, 0.5, 0], ["Mg", "4j", 0.2483, 0.2483, 0], ["Mg", "4k", 0.2499, 0.2499, 0.5], ["Mg", "8s", 0.2478, 0, 0.2511], ["Mg", "8t", 0.2487, 0.5, 0.2512], ["Mn", "1c", 0.5, 0.5, 0], ["O", "2g", 0, 0, 0.2628], ["O", "2h", 0.5, 0.5, 0.2563], ["O", "4i", 0, 0.5, 0.2493], ["O", "4l", 0.2468, 0, 0], ["O", "4m", 0.2521, 0, 0.5], ["O", "4n", 0.2434, 0.5, 0], ["O", "4o", 0.2494, 0.5, 0.5], ["O", "8r", 0.2501, 0.2501, 0.2492]], "relaxed_in": "r²SCAN+U (U = 1.7 eV on Mn)", "starting_structure": "a calculated one from the Materials Project"}, "ground_state": {"method": "r²SCAN+U", "program": "our DFT code", "energy_above_hull_meV_per_atom": 21, "magnetic_order": "ferrimagnetic", "kind_of_order_is_decided_in_this_method": false}, "notes_on_the_results": {"notes": ["The remaining notes are on the crystal's structure and ground state.", "The magnetic order is undecided, since the lowest states are too close to rank with confidence.", "The crystal has moments on Cu, which has no U, and in our tests on such compounds the gap in r²SCAN+U was typically a third of HSE06's."]}, "run_times": {"this_property": ["Our DFT code, r²SCAN+U single point with density of states (64 atoms, 4×4×4 k-mesh, 7×7×7 k-mesh for the density of states, spin-polarised): 6.7 min on 16 vCPUs (Intel Xeon)."]}}